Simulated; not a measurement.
{"material": "amorphous Si₀.₈Sr₀.₂O₁.₈ on 3C-SiC", "family": "amorphous insulators on silicon, germanium and other cubic channels", "design": {"channel": "3C-SiC", "host": "Si", "guest": "Sr", "share": 0.2, "nitrogen": 0}, "what": "one periodic stack of amorphous Si₀.₈Sr₀.₂O₁.₈ and 3C-SiC(001), with two interfaces", "formula": "Sr6C60O74Si94", "method": "A stack is periodic, with two abrupt interfaces on 3C-SiC(001), and has no native oxide, interlayer, hydrogen or fixed charge. Both of the channel's faces end in Si. The insulator has just enough extra anions to take the electrons of the faces' cut bonds. The insulator was melted and quenched between the faces by the learned potential PET-MAD, with every mass set to 25 u, under restraints that keep the channel whole, its back bonds free of anions, the anions apart and the film unpolarised. Then r²SCAN relaxed it for up to about eight steps at one k-point, with the channel's inner planes held, and lined up the two sides by the potentials at their atoms. The insulator's edges are medians over 6 cells of the glass alone, which PET-MAD quenched and r²SCAN relaxed. They are from PBE0 with 1/ε∞ of exact exchange, in one snapshot of PET-MAD's zero-point and 300 K vibrations. The channel's edges are HSE06's at r²SCAN's lattice, with the valence edge raised as spin–orbit coupling raises r²SCAN's. The code is our DFT code, but for the channel's lattice and spin–orbit shift and the glass's ε∞, which are VASP's.", "check_against_measurements": {"summary": "This method failed its check, against internal photoemission from one group on 12 channels and photoemission from seven groups on silicon. Between channels, a change in the insulator's conduction edge over the channel's valence edge was 0.68 eV off (root mean square), where 0.5 was allowed and predicting no change gives 0.70. A change of insulator was 0.69 eV off for electrons, against 0.64, and 0.87 for holes, against 0.92. Without silica, both were about twice as far off as predicting no change. Against internal photoemission, the conduction edges of insulators other than silica lay 0.5 eV too low on silicon, on average, and 0.5 eV too high on germanium. Barriers for holes were 0.7 eV too high on average, and Al₂O₃'s and HfO₂'s on silicon 0.9 to 2.3 eV too high. Nine of the alloy channels weren't compared, SiGe among them. The channel's gap, which the barrier for electrons subtracts, is unchecked, as are the density, the permittivity and the bonds.", "properties": {}}, "caveats": ["The potential feels no long-range field, and it sets where the ions near the interface end up, and so the interface's dipole. Melting eight pairs again in r²SCAN moved their mean barriers by up to 0.7 eV, and the standard errors leave that out.", "A stack has a gap if r²SCAN gives it over 0.3 eV at its one k-point. The others are averaged in, and the mean is unsound if they are the majority.", "By our own rule, a cell is partly crystallised if its cations' strongest Bragg peak is over half a perfect crystal's. Glassy ones have 0.15 to 0.4 of it, and some lie between.", "The hybrid's gaps of these glasses can miss those of real films by about 2 eV either way. Silica's is 9.9 eV against a measured 8.9 (Afanas'ev and Stesmans, 2000)."], "against_photoemission": "This very pair wasn't compared. In the check's SiO₂ on 3C-SiC, the insulator's conduction edge over the channel's valence edge is within 0.1 eV of one group's measured value, and the barrier for holes is 1.09 eV above what follows from that group's gap of the insulator. This design may miss by another amount.", "this_stack": {"electron_barrier_ev": 2.34, "hole_barrier_ev": 3.634, "r2scan_gap_at_one_k_point_ev": 2.639}, "mean_of_all_stacks": {"electron_barrier_ev": 3.505, "hole_barrier_ev": 2.468, "percent_with_a_gap": 100.0}, "partly_crystallised": false, "strongest_bragg_peak_of_the_cations": 0.261, "mean_atom_of_the_channel_faces": {"bonds_to_insulator_anions": 2.1, "bonds_to_insulator_cations": 0.0, "bonds_along_the_face": 0.0, "share_with_under_four_bonds": 0.0}, "largest_force_left_ev_angstrom": 0.091, "quench_ps": 13.8, "structure_from_learned_potential": {"lattice_angstrom": [[8.708, 4.354, 0.0], [-4.354, 8.708, 0.0], [0.0, 0.0, 31.08]], "sites_fractional": [["Si", 0.996, 0.006, 0.4166], ["Si", 0.3016, 0.0861, 0.4299], ["Si", 0.1596, 0.405, 0.4221], ["Si", 0.5237, 0.496, 0.4226], ["Si", 0.443, 0.7993, 0.4193], ["Si", 0.7163, 0.9065, 0.4159], ["Si", 0.6004, 0.1994, 0.4175], ["Si", 0.8839, 0.2964, 0.4155], ["Si", 0.7998, 0.6005, 0.4158], ["Si", 0.0756, 0.7075, 0.4255], ["C", 0.2489, 0.2541, 0.3914], ["C", 0.3544, 0.9449, 0.3888], ["C", 0.4596, 0.6427, 0.3861], ["C", 0.5519, 0.3508, 0.3848], ["C", 0.6522, 0.0518, 0.3831], ["C", 0.7543, 0.7521, 0.3826], ["C", 0.8461, 0.4503, 0.3823], ["C", 0.9439, 0.1511, 0.3821], ["C", 0.0486, 0.851, 0.3856], ["C", 0.1421, 0.5593, 0.3869], ["Si", 0.102, 0.2011, 0.3514], ["Si", 0.2029, 0.8981, 0.3518], ["Si", 0.2997, 0.6002, 0.3521], ["Si", 0.3959, 0.3017, 0.3525], ["Si", 0.499, 0.0003, 0.3504], ["Si", 0.603, 0.6988, 0.349], ["Si", 0.6977, 0.3998, 0.3486], ["Si", 0.7987, 0.1004, 0.348], ["Si", 0.9034, 0.8005, 0.3489], ["Si", 0.9989, 0.5021, 0.3494], ["C", 0.15, 0.05, 0.3152], ["C", 0.45, 0.15, 0.3152], ["C", 0.35, 0.45, 0.3152], ["C", 0.65, 0.55, 0.3152], ["C", 0.55, 0.85, 0.3152], ["C", 0.85, 0.95, 0.3152], ["C", 0.75, 0.25, 0.3152], ["C", 0.05, 0.35, 0.3152], ["C", 0.95, 0.65, 0.3152], ["C", 0.25, 0.75, 0.3152], ["Si", 0.0, 0.0, 0.2802], ["Si", 0.3, 0.1, 0.2802], ["Si", 0.2, 0.4, 0.2802], ["Si", 0.5, 0.5, 0.2802], ["Si", 0.4, 0.8, 0.2802], ["Si", 0.7, 0.9, 0.2802], ["Si", 0.6, 0.2, 0.2802], ["Si", 0.9, 0.3, 0.2802], ["Si", 0.8, 0.6, 0.2802], ["Si", 0.1, 0.7, 0.2802], ["C", 0.25, 0.25, 0.2452], ["C", 0.35, 0.95, 0.2452], ["C", 0.45, 0.65, 0.2452], ["C", 0.55, 0.35, 0.2452], ["C", 0.65, 0.05, 0.2452], ["C", 0.75, 0.75, 0.2452], ["C", 0.85, 0.45, 0.2452], ["C", 0.95, 0.15, 0.2452], ["C", 0.05, 0.85, 0.2452], ["C", 0.15, 0.55, 0.2452], ["Si", 0.1, 0.2, 0.2101], ["Si", 0.2, 0.9, 0.2101], ["Si", 0.3, 0.6, 0.2101], ["Si", 0.4, 0.3, 0.2101], ["Si", 0.5, 1.0, 0.2101], ["Si", 0.6, 0.7, 0.2101], ["Si", 0.7, 0.4, 0.2101], ["Si", 0.8, 0.1, 0.2101], ["Si", 0.9, 0.8, 0.2101], ["Si", 1.0, 0.5, 0.2101], ["C", 0.15, 0.05, 0.1751], ["C", 0.45, 0.15, 0.1751], ["C", 0.35, 0.45, 0.1751], ["C", 0.65, 0.55, 0.1751], ["C", 0.55, 0.85, 0.1751], ["C", 0.85, 0.95, 0.1751], ["C", 0.75, 0.25, 0.1751], ["C", 0.05, 0.35, 0.1751], ["C", 0.95, 0.65, 0.1751], ["C", 0.25, 0.75, 0.1751], ["Si", 0.0, 0.0, 0.1401], ["Si", 0.3, 0.1, 0.1401], ["Si", 0.2, 0.4, 0.1401], ["Si", 0.5, 0.5, 0.1401], ["Si", 0.4, 0.8, 0.1401], ["Si", 0.7, 0.9, 0.1401], ["Si", 0.6, 0.2, 0.1401], ["Si", 0.9, 0.3, 0.1401], ["Si", 0.8, 0.6, 0.1401], ["Si", 0.1, 0.7, 0.1401], ["C", 0.25, 0.25, 0.1051], ["C", 0.35, 0.95, 0.1051], ["C", 0.45, 0.65, 0.1051], ["C", 0.55, 0.35, 0.1051], ["C", 0.65, 0.05, 0.1051], ["C", 0.75, 0.75, 0.1051], ["C", 0.85, 0.45, 0.1051], ["C", 0.95, 0.15, 0.1051], ["C", 0.05, 0.85, 0.1051], ["C", 0.15, 0.55, 0.1051], ["Si", 0.0976, 0.1967, 0.0679], ["Si", 0.1984, 0.9025, 0.0683], ["Si", 0.3003, 0.6003, 0.0723], ["Si", 0.4012, 0.2967, 0.0683], ["Si", 0.5007, 0.0033, 0.0673], ["Si", 0.5998, 0.6999, 0.0723], ["Si", 0.6992, 0.4011, 0.0714], ["Si", 0.7985, 0.1008, 0.0679], ["Si", 0.8989, 0.8016, 0.0705], ["Si", 0.0002, 0.4998, 0.0726], ["C", 0.1415, 0.0488, 0.0276], ["C", 0.4522, 0.1517, 0.0269], ["C", 0.3512, 0.4551, 0.0375], ["C", 0.649, 0.5525, 0.0375], ["C", 0.5506, 0.8436, 0.0371], ["C", 0.8427, 0.9458, 0.0311], ["C", 0.7509, 0.2586, 0.0345], ["C", 0.0488, 0.3551, 0.037], ["C", 0.952, 0.648, 0.0383], ["C", 0.2499, 0.7449, 0.037], ["Si", 0.9939, 0.9672, 0.9934], ["Si", 0.2891, 0.0972, 0.9868], ["Si", 0.2013, 0.4065, 0.0054], ["Si", 0.4965, 0.5125, 0.0032], ["Si", 0.4003, 0.7948, 0.0036], ["Si", 0.693, 0.8689, 0.9985], ["Si", 0.6047, 0.2342, 0.995], ["Si", 0.8979, 0.325, 0.0017], ["Si", 0.802, 0.5988, 0.0059], ["Si", 0.1039, 0.6863, 0.0043], ["O", 0.9994, 0.1181, 0.643], ["Si", 0.8653, 0.0948, 0.6721], ["Si", 0.6022, 0.9108, 0.9044], ["O", 0.9212, 0.4714, 0.6502], ["Sr", 0.101, 0.3608, 0.9032], ["O", 0.5827, 0.8597, 0.4436], ["O", 0.481, 0.226, 0.6524], ["O", 0.4937, 0.9954, 0.6066], ["O", 0.7985, 0.569, 0.5763], ["Sr", 0.7449, 0.81, 0.5876], ["O", 0.7459, 0.2012, 0.6559], ["O", 0.319, 0.5618, 0.8872], ["O", 0.2032, 0.4974, 0.4649], ["O", 0.7961, 0.2868, 0.7799], ["O", 0.2194, 0.077, 0.8518], ["Si", 0.9753, 0.5276, 0.6962], ["O", 0.2458, 0.3199, 0.5221], ["Si", 0.3203, 0.4524, 0.498], ["O", 0.017, 0.3427, 0.4434], ["O", 0.2806, 0.718, 0.743], ["O", 0.8271, 0.9274, 0.6689], ["Si", 0.1056, 0.3027, 0.5533], ["O", 0.9315, 0.6452, 0.4445], ["Si", 0.772, 0.791, 0.6967], ["O", 0.2713, 0.0703, 0.6542], ["O", 0.6197, 0.3416, 0.7175], ["O", 0.7645, 0.7305, 0.9759], ["O", 0.9692, 0.4018, 0.7312], ["O", 0.4489, 0.4291, 0.4656], ["Si", 0.6168, 0.3071, 0.6667], ["O", 0.8867, 0.2196, 0.8847], ["Sr", 0.7824, 0.0874, 0.8268], ["O", 0.1397, 0.5533, 0.6935], ["O", 0.6076, 0.9199, 0.957], ["O", 0.6862, 0.1964, 0.5326], ["O", 0.2455, 0.0878, 0.9329], ["Si", 0.1074, 0.0409, 0.8135], ["O", 0.1759, 0.1896, 0.5851], ["O", 0.1948, 0.9517, 0.7781], ["O", 0.6945, 0.8627, 0.7377], ["O", 0.1479, 0.5445, 0.9769], ["Si", 0.304, 0.8272, 0.7811], ["Si", 0.2201, 0.6808, 0.87], ["O", 0.1283, 0.9264, 0.5981], ["Si", 0.2857, 0.9881, 0.8932], ["O", 0.4032, 0.6193, 0.6751], ["Si", 0.4393, 0.0626, 0.6498], ["Si", 0.1323, 0.7759, 0.6194], ["O", 0.0478, 0.1879, 0.7894], ["O", 0.4635, 0.1553, 0.4452], ["O", 0.5504, 0.3693, 0.8015], ["O", 0.3381, 0.8142, 0.5385], ["Sr", 0.9187, 0.802, 0.8941], ["O", 0.0542, 0.4437, 0.5761], ["Si", 0.8337, 0.1407, 0.5392], ["Si", 0.2797, 0.8351, 0.4893], ["O", 0.0536, 0.8153, 0.9747], ["Si", 0.5598, 0.9675, 0.7416], ["O", 0.9213, 0.0009, 0.9463], ["Si", 0.832, 0.1389, 0.9269], ["Si", 0.9397, 0.256, 0.7546], ["O", 0.2374, 0.667, 0.5985], ["Si", 0.5416, 0.6111, 0.6463], ["O", 0.6661, 0.5556, 0.4438], ["O", 0.6603, 0.7181, 0.6641], ["O", 0.458, 0.8907, 0.7748], ["O", 0.2123, 0.836, 0.894], ["O", 0.9812, 0.9544, 0.8311], ["O", 0.4496, 0.6534, 0.9771], ["O", 0.8492, 0.4685, 0.9768], ["O", 0.1309, 0.7837, 0.4709], ["O", 0.1293, 0.0636, 0.4413], ["Si", 0.9341, 0.5375, 0.601], ["O", 0.6871, 0.1768, 0.9534], ["O", 0.9692, 0.235, 0.5311], ["O", 0.4971, 0.9887, 0.6942], ["O", 0.0665, 0.622, 0.8686], ["O", 0.7313, 0.0146, 0.8942], ["O", 0.3021, 0.7333, 0.8241], ["O", 0.8865, 0.6716, 0.7084], ["O", 0.9444, 0.2344, 0.9616], ["Sr", 0.453, 0.1181, 0.5387], ["O", 0.1876, 0.7969, 0.6682], ["O", 0.9864, 0.6998, 0.6137], ["O", 0.8542, 0.9567, 0.443], ["O", 0.6037, 0.1139, 0.7638], ["O", 0.3728, 0.7311, 0.4612], ["O", 0.6421, 0.7683, 0.8817], ["O", 0.5057, 0.6746, 0.5979], ["O", 0.8621, 0.9926, 0.5553], ["O", 0.3484, 0.9294, 0.9791], ["Si", 0.3674, 0.6781, 0.5677], ["O", 0.605, 0.4579, 0.6439], ["O", 0.2445, 0.2786, 0.9758], ["Sr", 0.5202, 0.5716, 0.8482], ["Si", 0.2564, 0.6707, 0.6947], ["O", 0.3214, 0.993, 0.4801], ["O", 0.9067, 0.1316, 0.7211], ["O", 0.3721, 0.5485, 0.5362], ["Si", 0.1438, 0.0751, 0.6215], ["Si", 0.6295, 0.2867, 0.7664], ["O", 0.7448, 0.2483, 0.4422], ["O", 0.4523, 0.9697, 0.8878], ["O", 0.5432, 0.3805, 0.9743]]}, "structure_after_r2scan": {"lattice_angstrom": [[8.708, 4.354, 0.0], [-4.354, 8.708, 0.0], [0.0, 0.0, 31.08]], "sites_fractional": [["Si", 0.9964, 0.0053, 0.4168], ["Si", 0.3026, 0.0839, 0.4299], ["Si", 0.1607, 0.4024, 0.4223], ["Si", 0.5262, 0.4961, 0.4219], ["Si", 0.4435, 0.7982, 0.4193], ["Si", 0.7164, 0.9061, 0.4158], ["Si", 0.6008, 0.1991, 0.4178], ["Si", 0.8841, 0.2961, 0.4159], ["Si", 0.8004, 0.6006, 0.4158], ["Si", 0.0755, 0.7065, 0.4256], ["C", 0.2495, 0.2532, 0.3917], ["C", 0.3551, 0.9436, 0.3891], ["C", 0.4598, 0.6423, 0.3861], ["C", 0.5528, 0.3499, 0.3847], ["C", 0.6524, 0.0515, 0.3834], ["C", 0.7545, 0.7519, 0.3827], ["C", 0.8466, 0.45, 0.3827], ["C", 0.9442, 0.1507, 0.3826], ["C", 0.0492, 0.8504, 0.386], ["C", 0.1434, 0.5584, 0.3878], ["Si", 0.1018, 0.201, 0.3517], ["Si", 0.2031, 0.8979, 0.352], ["Si", 0.2999, 0.6, 0.3521], ["Si", 0.3963, 0.3015, 0.3526], ["Si", 0.4993, 0.0001, 0.3506], ["Si", 0.6033, 0.6987, 0.349], ["Si", 0.6985, 0.3997, 0.3487], ["Si", 0.799, 0.1005, 0.3482], ["Si", 0.9036, 0.8005, 0.349], ["Si", 0.9993, 0.5021, 0.3497], ["C", 0.15, 0.05, 0.3152], ["C", 0.45, 0.15, 0.3152], ["C", 0.35, 0.45, 0.3152], ["C", 0.65, 0.55, 0.3152], ["C", 0.55, 0.85, 0.3152], ["C", 0.85, 0.95, 0.3152], ["C", 0.75, 0.25, 0.3152], ["C", 0.05, 0.35, 0.3152], ["C", 0.95, 0.65, 0.3152], ["C", 0.25, 0.75, 0.3152], ["Si", 0.0, 0.0, 0.2802], ["Si", 0.3, 0.1, 0.2802], ["Si", 0.2, 0.4, 0.2802], ["Si", 0.5, 0.5, 0.2802], ["Si", 0.4, 0.8, 0.2802], ["Si", 0.7, 0.9, 0.2802], ["Si", 0.6, 0.2, 0.2802], ["Si", 0.9, 0.3, 0.2802], ["Si", 0.8, 0.6, 0.2802], ["Si", 0.1, 0.7, 0.2802], ["C", 0.25, 0.25, 0.2452], ["C", 0.35, 0.95, 0.2452], ["C", 0.45, 0.65, 0.2452], ["C", 0.55, 0.35, 0.2452], ["C", 0.65, 0.05, 0.2452], ["C", 0.75, 0.75, 0.2452], ["C", 0.85, 0.45, 0.2452], ["C", 0.95, 0.15, 0.2452], ["C", 0.05, 0.85, 0.2452], ["C", 0.15, 0.55, 0.2452], ["Si", 0.1, 0.2, 0.2101], ["Si", 0.2, 0.9, 0.2101], ["Si", 0.3, 0.6, 0.2101], ["Si", 0.4, 0.3, 0.2101], ["Si", 0.5, 1.0, 0.2101], ["Si", 0.6, 0.7, 0.2101], ["Si", 0.7, 0.4, 0.2101], ["Si", 0.8, 0.1, 0.2101], ["Si", 0.9, 0.8, 0.2101], ["Si", 1.0, 0.5, 0.2101], ["C", 0.15, 0.05, 0.1751], ["C", 0.45, 0.15, 0.1751], ["C", 0.35, 0.45, 0.1751], ["C", 0.65, 0.55, 0.1751], ["C", 0.55, 0.85, 0.1751], ["C", 0.85, 0.95, 0.1751], ["C", 0.75, 0.25, 0.1751], ["C", 0.05, 0.35, 0.1751], ["C", 0.95, 0.65, 0.1751], ["C", 0.25, 0.75, 0.1751], ["Si", 0.0, 0.0, 0.1401], ["Si", 0.3, 0.1, 0.1401], ["Si", 0.2, 0.4, 0.1401], ["Si", 0.5, 0.5, 0.1401], ["Si", 0.4, 0.8, 0.1401], ["Si", 0.7, 0.9, 0.1401], ["Si", 0.6, 0.2, 0.1401], ["Si", 0.9, 0.3, 0.1401], ["Si", 0.8, 0.6, 0.1401], ["Si", 0.1, 0.7, 0.1401], ["C", 0.25, 0.25, 0.1051], ["C", 0.35, 0.95, 0.1051], ["C", 0.45, 0.65, 0.1051], ["C", 0.55, 0.35, 0.1051], ["C", 0.65, 0.05, 0.1051], ["C", 0.75, 0.75, 0.1051], ["C", 0.85, 0.45, 0.1051], ["C", 0.95, 0.15, 0.1051], ["C", 0.05, 0.85, 0.1051], ["C", 0.15, 0.55, 0.1051], ["Si", 0.0979, 0.1966, 0.0679], ["Si", 0.1987, 0.902, 0.0682], ["Si", 0.3004, 0.5998, 0.0722], ["Si", 0.4018, 0.2966, 0.0681], ["Si", 0.5011, 0.003, 0.0673], ["Si", 0.5998, 0.6998, 0.0723], ["Si", 0.6995, 0.4004, 0.0712], ["Si", 0.7989, 0.1005, 0.0681], ["Si", 0.8991, 0.8009, 0.0706], ["Si", 0.0004, 0.4993, 0.0725], ["C", 0.142, 0.0483, 0.0279], ["C", 0.4534, 0.1512, 0.0269], ["C", 0.351, 0.4544, 0.0374], ["C", 0.6489, 0.5521, 0.0379], ["C", 0.5508, 0.8435, 0.0373], ["C", 0.843, 0.9457, 0.0316], ["C", 0.7514, 0.2573, 0.0344], ["C", 0.0489, 0.3545, 0.0369], ["C", 0.9522, 0.6475, 0.0385], ["C", 0.2502, 0.7445, 0.0372], ["Si", 0.9949, 0.9669, 0.9946], ["Si", 0.2906, 0.096, 0.9874], ["Si", 0.2012, 0.4057, 0.0053], ["Si", 0.4971, 0.5115, 0.0036], ["Si", 0.4008, 0.7939, 0.0039], ["Si", 0.6938, 0.8688, 0.9992], ["Si", 0.6059, 0.2326, 0.9949], ["Si", 0.8983, 0.3246, 0.0017], ["Si", 0.8019, 0.5984, 0.0063], ["Si", 0.1042, 0.6855, 0.0047], ["O", 0.0009, 0.1132, 0.6379], ["Si", 0.8759, 0.0866, 0.6706], ["Si", 0.6088, 0.9066, 0.9051], ["O", 0.943, 0.4542, 0.6526], ["Sr", 0.1138, 0.3412, 0.9033], ["O", 0.5835, 0.859, 0.444], ["O", 0.4845, 0.2164, 0.6582], ["O", 0.4806, 0.9952, 0.6072], ["O", 0.8229, 0.5373, 0.5768], ["Sr", 0.772, 0.7739, 0.5776], ["O", 0.7496, 0.1876, 0.6566], ["O", 0.3282, 0.552, 0.8878], ["O", 0.2055, 0.4896, 0.4663], ["O", 0.8114, 0.2731, 0.7788], ["O", 0.2285, 0.0652, 0.8517], ["Si", 0.9939, 0.5181, 0.698], ["O", 0.2595, 0.3083, 0.5216], ["Si", 0.3269, 0.4445, 0.4972], ["O", 0.0177, 0.341, 0.4437], ["O", 0.3092, 0.7096, 0.7433], ["O", 0.8438, 0.9183, 0.6693], ["Si", 0.1227, 0.2867, 0.5534], ["O", 0.9309, 0.6455, 0.4451], ["Si", 0.7855, 0.7794, 0.6944], ["O", 0.267, 0.0676, 0.6576], ["O", 0.6371, 0.3409, 0.7178], ["O", 0.7648, 0.7302, 0.9765], ["O", 0.9889, 0.3963, 0.7341], ["O", 0.4543, 0.427, 0.465], ["Si", 0.6245, 0.2971, 0.6678], ["O", 0.8914, 0.2139, 0.8842], ["Sr", 0.7924, 0.0778, 0.827], ["O", 0.1582, 0.546, 0.6956], ["O", 0.6106, 0.9199, 0.9573], ["O", 0.6996, 0.1818, 0.5352], ["O", 0.2505, 0.0863, 0.9324], ["Si", 0.1184, 0.027, 0.8133], ["O", 0.1944, 0.1696, 0.5833], ["O", 0.2055, 0.937, 0.7781], ["O", 0.698, 0.8448, 0.7345], ["O", 0.1479, 0.5442, 0.9773], ["Si", 0.3206, 0.8178, 0.7823], ["Si", 0.2309, 0.6733, 0.871], ["O", 0.1351, 0.9122, 0.6], ["Si", 0.2946, 0.9814, 0.894], ["O", 0.422, 0.6119, 0.6743], ["Si", 0.4351, 0.0562, 0.652], ["Si", 0.147, 0.7624, 0.6209], ["O", 0.061, 0.1733, 0.7889], ["O", 0.4644, 0.1535, 0.446], ["O", 0.567, 0.3478, 0.803], ["O", 0.3419, 0.8055, 0.5388], ["Sr", 0.9286, 0.7972, 0.8968], ["O", 0.0808, 0.4249, 0.5794], ["Si", 0.8479, 0.1257, 0.5391], ["Si", 0.2809, 0.8311, 0.4897], ["O", 0.0548, 0.8155, 0.9753], ["Si", 0.5681, 0.9547, 0.7404], ["O", 0.9242, 0.0016, 0.9472], ["Si", 0.8347, 0.1375, 0.9271], ["Si", 0.9565, 0.246, 0.7542], ["O", 0.2557, 0.6568, 0.6004], ["Si", 0.5573, 0.6007, 0.6442], ["O", 0.667, 0.5567, 0.444], ["O", 0.6816, 0.7048, 0.6596], ["O", 0.4725, 0.8882, 0.7775], ["O", 0.2258, 0.8275, 0.896], ["O", 0.9907, 0.9437, 0.8314], ["O", 0.4508, 0.6526, 0.9778], ["O", 0.8475, 0.4681, 0.9773], ["O", 0.1326, 0.7781, 0.4719], ["O", 0.1305, 0.0608, 0.4419], ["Si", 0.9572, 0.5151, 0.603], ["O", 0.6877, 0.1766, 0.9526], ["O", 0.982, 0.2236, 0.5329], ["O", 0.4927, 0.9717, 0.6946], ["O", 0.076, 0.6188, 0.8694], ["O", 0.7376, 0.0101, 0.8945], ["O", 0.312, 0.7255, 0.8252], ["O", 0.9005, 0.6613, 0.7079], ["O", 0.9442, 0.2359, 0.961], ["Sr", 0.4632, 0.1104, 0.5378], ["O", 0.2032, 0.7864, 0.6694], ["O", 0.0043, 0.68, 0.6144], ["O", 0.8541, 0.9557, 0.4432], ["O", 0.6224, 0.1024, 0.7593], ["O", 0.3752, 0.729, 0.4616], ["O", 0.6488, 0.7625, 0.8833], ["O", 0.5215, 0.6628, 0.5954], ["O", 0.878, 0.9748, 0.5522], ["O", 0.3505, 0.9292, 0.9793], ["Si", 0.3784, 0.6695, 0.5669], ["O", 0.6134, 0.4442, 0.6425], ["O", 0.244, 0.2766, 0.9758], ["Sr", 0.5401, 0.5483, 0.8549], ["Si", 0.2769, 0.6622, 0.6956], ["O", 0.3223, 0.9894, 0.4813], ["O", 0.927, 0.1279, 0.7183], ["O", 0.3783, 0.5385, 0.5362], ["Si", 0.1503, 0.064, 0.6211], ["Si", 0.6452, 0.2748, 0.7656], ["O", 0.745, 0.2478, 0.4426], ["O", 0.4608, 0.9681, 0.8881], ["O", 0.5441, 0.3796, 0.9748]]}, "definitions": "The barrier for holes is the channel's valence edge less the insulator's, and that for electrons is the insulator's conduction edge less the channel's. By our own rule, the glass's valence edge passes over one filled level for every 20 anions, which in oxides usually puts it 0.2 to 0.7 eV under the highest, and with nitrogen can put it further. Its conduction edge passes over up to as many empty levels that are spread over fewer than ten atoms.", "run_times": ["r²SCAN and HSE06 on the channel's crystal in our DFT code (8 atoms): 9 s on 16 vCPUs (AMD EPYC).", "melt, quench and vibrations of the glass with PET-MAD, 6 runs (112 atoms): 2,653 to 2,902 s each on 4 vCPUs (AMD EPYC).", "r²SCAN relaxation of the glass in our DFT code, 6 runs (112 atoms): 242 to 534 s each on 16 vCPUs (AMD EPYC, Intel Xeon).", "levels of the glass in our DFT code, once with HSE06 and twice with dielectric-dependent PBE0, 6 runs (112 atoms): 227 to 497 s each on 16 vCPUs (AMD EPYC, Intel Xeon).", "melt and quench of the insulator on the channel with PET-MAD, 10 runs (234 atoms): 713 to 1,819 s each on 16 vCPUs (AMD EPYC, Intel Xeon).", "r²SCAN relaxation of the stack in our DFT code, 10 runs (234 atoms): 74 to 204 s each on 16 vCPUs (AMD EPYC, Intel Xeon)."]}